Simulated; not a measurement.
{"formula": "YNiRu2B", "space_group": "P4/mmm", "property": "orbital make-up of the electronic states", "method": {"name": "r²SCAN, with Löwdin's projections of the states", "program": "our DFT code", "known_error": "In our tests on 61 crystals, our DFT code and VASP agreed within 0.05 eV on a centre and 1 point on a share nine times in ten, but another choice of orbitals often changes a share by 10 to 60% of itself, and typically moves a centre by 0.1 eV, or by 0.3 for an early metal's d and 0.7 for a metal's p."}, "notes": ["Our DFT code projects the states on free atoms' orbitals, made orthogonal by Löwdin's method, and our own script averages over energy, so counts and shares are approximate.", "A shell's centre is the mean energy of the middle 80% of its filled states, over all its element's atoms, and its marks are the means around their 10% and 90% points. Its count includes its share of the bonds, so a formally empty shell has one too.", "Energies are from the Fermi level, and states are counted down to −12 eV, or −17 for Y 4d and B 2p. A shell may have gaps between its marks, so its centre is a mean and needn't be a level. Weight in a distant band can pull a mark far out, and the centre too.", "Densities of states are of both spins, and are converged to about 5%, except beside narrow peaks and in dips. Those at the Fermi level are averaged over about 0.1 eV, so beside a steep edge they take in its tail.", "The rest of the states lies in shells that aren't named, such as most elements' outer s, or in no orbital, as between the atoms. Most metals' empty p shells aren't projected on, so their neighbours' counts and shares take in part of that weight.", "The d shell of Y is wide enough to take in part of the neighbours' states, so its weight in the filled states and at the Fermi level can be too high."], "caution": "The crystal's structure or ground state is in some doubt; see the notes after the results.", "values": {"filled_shells": {"Y 4d": {"electrons_per_atom": 2.1, "centre_eV": -2.28, "lower_mark_eV": -4.7, "upper_mark_eV": -0.6}, "Ni 3d": {"electrons_per_atom": 8.8, "centre_eV": -2.02, "lower_mark_eV": -3.7, "upper_mark_eV": -0.8}, "Ru 4d": {"electrons_per_atom": 7.3, "centre_eV": -2.16, "lower_mark_eV": -4.7, "upper_mark_eV": -0.6}, "B 2p": {"electrons_per_atom": 2.5, "centre_eV": -4.06, "lower_mark_eV": -5.7, "upper_mark_eV": -1.3}}, "states_at_the_fermi_level_per_eV_per_atom": 0.66, "mean_states_per_eV_per_atom_in_ranges_from_the_fermi_level": {"−1.5 to 0 eV": 1.24, "−0.3 to 0 eV": 0.58, "0 to 0.3 eV": 0.65, "0 to 1.5 eV": 0.35}, "shares_at_the_fermi_level_percent": {"Ru 4d": 68, "Ni 3d": 22, "Y 4d": 3, "B 2p": 2, "the rest": 5}, "states_at_the_fermi_level_per_eV_per_atom_of_its_element": {"Y 4d": 0.11, "Ni 3d": 0.72, "Ru 4d": 1.11, "B 2p": 0.055}}, "structure": {"cell": {"a": 4.194, "c": 3.951}, "sites": [["Y", "1a", 0, 0, 0], ["Ni", "1c", 0.5, 0.5, 0], ["Ru", "2e", 0, 0.5, 0.5], ["B", "1d", 0.5, 0.5, 0.5]], "relaxed_in": "r²SCAN", "starting_structure": "a calculated one from the Alexandria database"}, "ground_state": {"method": "r²SCAN", "program": "our DFT code", "energy_above_hull_meV_per_atom": 70, "magnetic_order": "ferromagnetic", "kind_of_order_is_decided_in_this_method": false}, "notes_on_the_results": {"notes": ["Within 1.5 eV of the Fermi level the density of states, per eV and atom and averaged over about 0.1 eV, is highest (1.84) at −0.85 eV. Within 1.5 eV of the Fermi level it is lowest (0.067) at +0.90 eV.", "The remaining notes are on the crystal's structure and ground state.", "The magnetic order is undecided, since the lowest states are too close to rank with confidence. DFT often gives a metal weak moments that the real one lacks, so this one's may not be real."]}, "run_times": {"this_property": ["Our DFT code, r²SCAN single point with density of states (5 atoms, 9×9×9 k-mesh, 4,352-point k-mesh for the density of states, spin-polarised): 17 s on 16 vCPUs (AMD EPYC)."]}}